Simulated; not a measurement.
{"formula": "BaMg2Au4Al", "space_group": "R-3m", "property": "plasma frequency and Fermi velocity", "method": {"name": "r²SCAN", "program": "The DFT code and BoltzTraP2 26.3.1", "known_error": "In our tests on 28 metals, its plasma frequencies missed the measured ones by 13% in the median and were mostly too high, most of all in the magnets Fe and FeSn, at 1.7 and 2.6 times the measured."}, "notes": ["BoltzTraP2 interpolated the bands from 319 irreducible k-points. The sums over the Fermi surface are at 300 K, without spin–orbit coupling. The plasma frequency is Drude's, unscreened. All electrons are taken to have one mean free path λ, which isn't calculated. Correlations that make electrons heavier are left out."], "values": {"plasma_frequency_eV": 4.66, "rms_fermi_velocity_1e5_m_per_s": 7.05, "resistivity_times_mean_free_path_1e-16_ohm_m2": 17.7, "lowest_plasma_frequency_eV": 3.01, "highest_plasma_frequency_eV": 5.3, "resistivity_times_mean_free_path_along_best_axis_1e-16_ohm_m2": 14.3, "resistivity_times_mean_free_path_along_worst_axis_1e-16_ohm_m2": 33.0}, "structure": {"cell": {"a": 4.527, "c": 29.535}, "sites": [["Ba", "3a", 0, 0, 0], ["Mg", "6c", 0, 0, 0.2333], ["Au", "6c", 0, 0, 0.1382], ["Au", "6c", 0, 0, 0.4091], ["Al", "3b", 0, 0, 0.5]], "relaxed_in": "r²SCAN", "starting_structure": "a calculated one from the Alexandria database"}, "ground_state": {"method": "r²SCAN", "program": "dft", "energy_above_hull_meV_per_atom": 90, "magnetic_order": "none"}, "notes_on_the_results": {"notes": ["The plasma frequency is 5.30 eV in the ab plane and 3.01 along c, with a root mean square of 4.66. On their own k-mesh, these sums have 0.37 states per eV and atom at the Fermi level.", "The resistivity times λ is 14.3 × 10⁻¹⁶ Ω m² in the ab plane and 33.0 along c, with a harmonic mean of 17.7."]}, "run_times": {"this_property": ["r²SCAN single point with band energies (8 atoms, 338 k-points, bands at 50 k-points): 25 s on 4 vCPUs (Intel Xeon).", "r²SCAN single point with band energies, 4 runs (8 atoms, 338 k-points): from 8 s (bands at 144 k-points) to 16 s (bands at 320 k-points) on 16 vCPUs (AMD EPYC), summing to 51 s.", "BoltzTraP2, band interpolation and Boltzmann transport, 3 runs (8 atoms, 6 bands): from 11 s (144 irreducible k-points) to 14 s (319 irreducible k-points) on 4 vCPUs (AMD EPYC), summing to 38 s.", "Together these used 18 vCPU-minutes."]}}